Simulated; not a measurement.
{"formula": "Hf3Ni4As4", "space_group": "I-42m", "property": "spin–orbit splittings at the band edges", "method": {"name": "r²SCAN with spin–orbit coupling", "program": "dft", "known_error": "In our tests on 11 semiconductors with no atom heavier than tellurium, r²SCAN's split-off energies were typically 5% under the measured ones (in Carrier and Wei, arXiv:cond-mat/0403409), while its gaps are usually too narrow, and its spin splittings have had only one test against measurement (Sakano et al., arXiv:1205.3005)."}, "notes": ["The bands, and so the gap, were made self-consistent with spin–orbit coupling, with no atom moved.", "Coordinates of k are in the reciprocal axes of the conventional cell."], "caution": "The crystal's structure or ground state is in some doubt; see the notes after the results.", "structure": {"cell": {"a": 5.755, "c": 11.381}, "sites": [["Hf", "2a", 0, 0, 0], ["Hf", "4d", 0, 0.5, 0.25], ["Ni", "8i", 0.2494, 0.2494, 0.375], ["As", "4c", 0, 0.5, 0], ["As", "4e", 0, 0, 0.2559]], "relaxed_in": "r²SCAN", "starting_structure": "a calculated one from the Open Quantum Materials Database"}, "values": {"r²SCAN_gap_without_the_coupling_eV": 0.61, "r²SCAN_gap_with_the_coupling_eV": 0.6, "valence_top_at": "Γ", "conduction_bottom_at": "zone-boundary point k = (0, 0, 1)", "valence_spin_splitting_meV": 0, "valence_spin_splitting_coefficient_α_eV_Å": 0.09, "conduction_spin_splitting_meV": 0, "conduction_spin_splitting_coefficient_α_eV_Å": 0.09}, "ground_state": {"method": "r²SCAN", "program": "dft", "energy_above_hull_meV_per_atom": 31, "magnetic_order": "none"}, "notes_on_the_results": {"notes": ["Without the coupling, the valence edge at Γ has three levels within 24 meV. With it, the second pair of levels there lies 10 meV lower than the first, and the third 29 meV lower. The closest fit to one threefold level has a split-off energy of 12 meV. That doesn't count as a value, since unrelated levels can fit so small an energy by chance.", "Without the coupling, the conduction edge at the zone-boundary point k = (0, 0, 1) has three levels within 176 meV. With it, the second pair of levels there lies 166 meV higher than the first, and the third 178 meV higher. The closest fit to one threefold level has a split-off energy of 17 meV. That doesn't count as a value, since unrelated levels can fit so small an energy by chance.", "Spins at the valence edge: the band's two branches lie within 1 meV of each other. Near Γ they part by 2αk, with a linear coefficient α of 0.09 eV Å across [0 0 1] and next to nothing along it. The two branches carry next to no spin.", "Spins at the conduction edge: the band's two branches lie within 1 meV of each other. Near the zone-boundary point k = (0, 0, 1) they part by 2αk, with a linear coefficient α of 0.09 eV Å across [0 0 1] and next to nothing along it. The spins turn the opposite way to k as k goes round the point, in Dresselhaus's pattern. Their component along any one axis makes up at most 50% of their squared length, with each direction of k weighted by its splitting squared. Rashba's pattern makes up 0% of the spins' squared length, with the same weights.", "The remaining notes are on the crystal's structure and ground state.", "Another structure of this formula, one from OQMD in space group Pm, lies 25 meV per atom below the crystal.", "At its size, the gap in r²SCAN is typically 20 to 40% too narrow, by our tests, and can be under half the real one."]}, "run_times": {"this_property": ["r²SCAN+SOC single point with band energies (11 atoms, 75 k-points, with a search for the band edges over many further k-points): 41 s on 16 vCPUs (AMD EPYC)."]}}